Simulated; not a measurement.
{"formula": "Pb(NH3)2Cl2", "space_group": "C2/m", "property": "relaxed structure and formation energy", "method": {"name": "r²SCAN+rVV10", "program": "dft", "known_error": "On molecular and organic crystals with hydrogen in our tests, none with a Hubbard U, it put 14 formation energies 0.1 eV per atom below their measured enthalpies, and made volumes 5% too small, on average. Its competing phases and elements may have used any of our builds. Put on one zero, their energies agreed within 0.13 meV per atom in nine of ten, but about one magnetic run in fifty ended in another state."}, "notes": ["A learned potential took the relaxation's first steps, and DFT finished it. No distortion of lower symmetry was looked for, except any that an order of spins or orbitals brings, so the crystal may be unstable against one.", "The values with spin–orbit coupling rest on a further run, with no atom moved. All the others leave it out. In our tests on four compounds of Pb, formation energies lay 0.12 eV per atom below measured enthalpies on average without the coupling, and 0.03 below with it.", "The hull is built from a list of measured and predicted phases of these elements, in the same method. Most of those were relaxed by a learned potential and then loosely by DFT, which in a few left the potential's cell as it was.", "Without spin–orbit coupling, which lowers free atoms of Tl, Pb, Bi and Po, the cohesive energy is too high.", "The formation energy leaves out zero-point energy, which matters with so much hydrogen, and in our tests those of compounds rich in N–H bonds lay 0.06 to 0.19 eV per atom below their measured enthalpies.", "A label such as H1 counts that element's sites, in the structure's order.", "The formation energy is relative to fcc Pb, N₂ molecules, H₂ molecules and Cl₂ molecules.", "Without spin–orbit coupling, the gap in r²SCAN+rVV10 of a halide of Tl or Pb is typically about 10% too narrow.", "With spin–orbit coupling a gap in r²SCAN+rVV10 is usually too narrow, so it needn't be nearer the real one than the gap without."], "structure": {"cell": {"a": 13.128, "b": 4.3, "c": 5.931, "beta": 94.41}, "sites": [["Pb", "2a", 0, 0, 0], ["N", "4i", 0.1394, 0, 0.3478], ["H", "4i", 0.2101, 0, 0.288], ["H", "8j", 0.1345, 0.1886, 0.4501], ["Cl", "4i", 0.3888, 0, 0.2008]], "relaxed_in": "r²SCAN+rVV10", "before_relaxation": {"source": "a calculated one from the Alexandria database", "space_group": "P-1", "cell": {"a": 4.382, "b": 6.117, "c": 6.951, "alpha": 89.47, "beta": 74.25, "gamma": 89.99}, "sites": [["Pb", "1a", 0, 0, 0], ["N", "2i", 0.1187, 0.6759, 0.7305], ["H", "2i", 0.0774, 0.4199, 0.2587], ["H", "2i", 0.1941, 0.7323, 0.5857], ["H", "2i", 0.2899, 0.5714, 0.752], ["Cl", "2i", 0.4078, 0.7774, 0.2139]]}}, "values": {"formation_energy_eV_per_atom": -0.676, "energy_above_hull_meV_per_atom": 9, "cohesive_energy_eV_per_atom": 3.34, "band_gap_eV": 3.56, "gap_is_direct": false, "least_direct_gap_eV": 3.89, "density_g_per_cm3": 3.11, "volume_Å3_per_atom": 15.18, "magnetic_order": "none", "formation_energy_with_spin_orbit_eV_per_atom": -0.647, "band_gap_with_spin_orbit_eV": 3.15, "least_direct_gap_with_spin_orbit_eV": 3.47, "dimensions_of_bonding": 1, "is_polar": false, "nearest_neighbours_Å": {"N–H": 1.02, "H–Cl": 2.44, "Pb–N": 2.65}, "neighbours": {"Pb": "2 N at 2.65 Å and 4 Cl at 2.91 Å [PbN₂Cl₄ octahedron, angles 85 to 95°]", "N": "3 H at 1.02 Å and 1 Pb at 2.65 Å", "H1": "1 N at 1.02 Å, facing 1 Cl at 2.44 Å (N–H···Cl 172°)", "H2": "1 N at 1.02 Å, facing 1 Cl at 2.50 Å (N–H···Cl 159°)", "Cl": "3 H (1 at 2.44 and 2 at 2.50 Å) (bonded to other atoms) and 2 Pb at 2.91 Å (Pb–Cl–Pb 95°)"}, "lowest_mixture_of_other_formulas": [{"formula": "NH4Cl", "space_group": "P-43m", "share_of_atoms": 0.818, "formation_energy_eV_per_atom": -0.706, "structure_is_from": "the Materials Project"}, {"formula": "PbCl2", "space_group": "Pnma", "share_of_atoms": 0.068, "formation_energy_eV_per_atom": -1.464, "structure_is_from": "the Materials Project"}, {"formula": "Pb", "share_of_atoms": 0.068}, {"formula": "N2", "space_group": "P4_2/mnm", "share_of_atoms": 0.045, "formation_energy_eV_per_atom": -0.047, "structure_is_from": "the Materials Project"}], "energy_above_that_mixture_meV_per_atom": 4}, "measured": ["Measured on PbCl2(NH3)2 (phase not stated): formation enthalpy -544.8 kJ/mol, or -0.51332 eV/atom.", "Measured on PbCl2(NH3)2 (phase not stated): formation enthalpy -544.8 kJ/mol."], "notes_on_the_results": {"notes": ["The crystal's relaxation began in space group P-1 with 11 atoms in the primitive cell, and ended within 0.03 Å of the higher symmetry of space group C2/m.", "Through its 2 N and 4 Cl, Pb shares edges with 2 Pb.", "The strongest bonds, judged by their lengths, form chains, and the shortest contact between those is H–Cl at 2.44 Å. Between atoms other than H it is N–Cl at 3.45 Å.", "The crystal lies 9 meV per atom above another structure of this formula, one built by analogy with a form of MgN₂H₆Cl₂, in space group Imma. That structure has a formation energy of −0.684 eV per atom and 14.1 Å³ per atom, and is listed with 22 atoms in its primitive cell. On its own mesh of k-points, that structure's gap is 3.7 eV in r²SCAN+rVV10.", "No moments survive from a start with parallel spins.", "The band gap is indirect, from a point near k = (0.97, 0.41, 0) to the zone-boundary point k = (1, 0, 0). The least direct gap lies at the zone-boundary point k = (1, 0, −0.5). Here k is in the reciprocal axes of the conventional cell."]}, "run_times": {"relaxation_and_ground_state": ["The learned potential PET-MAD, first guess at the structure, which DFT may not use (11 atoms): 13 s on 4 vCPUs (AMD EPYC).", "r²SCAN+rVV10 single point (11 atoms, 60 k-points, spin-polarised): 3 s on 16 vCPUs (AMD EPYC).", "r²SCAN+rVV10 single point (11 atoms, 45 k-points): 5 s on 4 vCPUs (AMD EPYC).", "r²SCAN+rVV10 relaxation, 3 runs (11 atoms): from 6 s (270 k-points, 2 steps) to 12 s (60 k-points, 13 steps) on 16 vCPUs, summing to 26 s.", "r²SCAN+rVV10 single point with band energies, 2 runs (11 atoms, 60 k-points): 3 s (bands at 196 k-points) and 8 s (bands at 98 k-points) on 16 vCPUs.", "r²SCAN+rVV10 single point with band energies (11 atoms, 60 k-points, bands at 30 k-points): 6 s on 4 vCPUs (AMD EPYC).", "r²SCAN+rVV10+SOC single point with band energies, 2 runs (11 atoms, 45 k-points): 3 s (bands at 12 k-points) and 9 s (with a search for the band edges over many further k-points) on 16 vCPUs.", "Together these used 15 vCPU-minutes."]}}